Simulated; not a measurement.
{"formula": "C3H5F5O2S", "space_group": "P2_1/c", "property": "orbital make-up of the electronic states", "method": {"name": "r²SCAN+rVV10, with Löwdin's projections of the states", "program": "our DFT code", "known_error": "In our tests on 61 crystals, our DFT code and VASP agreed within 0.05 eV on a centre and 1 point on a share nine times in ten, but another choice of orbitals often changes a share by 10 to 60% of itself, and typically moves a centre by 0.1 eV, or by 0.3 for an early metal's d and 0.7 for a metal's p."}, "notes": ["Our DFT code projects the states on free atoms' orbitals, made orthogonal by Löwdin's method, and our own script averages over energy, so counts and shares are approximate.", "A shell's centre is the mean energy of the middle 80% of its filled states, over all its element's atoms, and its marks are the means around their 10% and 90% points. Its count includes its share of the bonds, so a formally empty shell has one too.", "Energies are from the valence-band top, and states are counted down to −12 eV. A shell may have gaps between its marks, so its centre is a mean and needn't be a level. Weight in a distant band can pull a mark far out, and the centre too.", "The shares of the highest filled and the lowest empty state are means over any states that are degenerate with them. Those within 0.3 eV can differ, since a flatter band nearby can outweigh that state.", "The remaining notes are on the crystal's structure and ground state.", "In a crystal of molecules, the gap in r²SCAN+rVV10 was typically 35 to 45% narrower than by G₀W₀ in our tests."], "caution": "Some of these results are doubtful; see the notes after them.", "structure": {"cell": {"a": 5.507, "b": 12.293, "c": 9.683, "beta": 113.55}, "sites": [["C", "4e", 0.1386, 0.0656, 0.3691], ["C", "4e", 0.175, 0.2348, 0.2287], ["C", "4e", 0.2337, 0.1147, 0.2576], ["H", "4e", -0.0161, 0.2432, 0.729], ["H", "4e", 0.1278, 0.0719, 0.1511], ["H", "4e", 0.1826, 0.2408, 0.6227], ["H", "4e", 0.1335, 0.5643, 0.9734], ["H", "4e", 0.4421, 0.095, 0.2888], ["O", "4e", 0.0052, 0.6149, 0.0826], ["O", "4e", 0.2156, 0.5351, 0.9046], ["S", "4e", 0.4154, 0.1751, 0.8664], ["F", "4e", 0.2034, 0.1286, 0.928], ["F", "4e", 0.3424, 0.0767, 0.747], ["F", "4e", 0.3706, 0.5952, 0.5156], ["F", "4e", 0.3549, 0.7135, 0.6841], ["F", "4e", 0.4928, 0.7353, 0.001]], "relaxed_in": "r²SCAN+rVV10", "starting_structure": "a measured one from the Crystallography Open Database"}, "values": {"filled_shells": {"C 2p": {"electrons_per_atom": 2.7, "centre_eV": -4.29, "lower_mark_eV": -8.0, "upper_mark_eV": -2.0}, "H 1s": {"electrons_per_atom": 0.6, "centre_eV": -4.84, "lower_mark_eV": -9.7, "upper_mark_eV": -2.0}, "O 2p": {"electrons_per_atom": 4.7, "centre_eV": -3.09, "lower_mark_eV": -7.7, "upper_mark_eV": -0.2}, "S 3p": {"electrons_per_atom": 1.4, "centre_eV": -8.67, "lower_mark_eV": -10.3, "upper_mark_eV": -4.6}, "F 2p": {"electrons_per_atom": 5.3, "centre_eV": -4.62, "lower_mark_eV": -8.2, "upper_mark_eV": -2.7}}, "shares_within_0.3_eV_of_the_valence_band_top_percent": {"O 2p": 86, "C 2p": 9, "H 1s": 2, "F 2p": 1, "the rest": 2}, "shares_within_0.3_eV_of_the_conduction_band_bottom_percent": {"F 2p": 34, "C 2p": 14, "S 3p": 3, "H 1s": 3, "O 2p": 1, "the rest": 44}, "shares_of_the_highest_filled_state_percent": {"O 2p": 81, "C 2p": 14, "H 1s": 2, "F 2p": 1, "the rest": 3}, "shares_of_the_lowest_empty_state_percent": {"F 2p": 31, "C 2p": 12, "H 1s": 6, "S 3p": 4, "O 2p": 1, "the rest": 46}}, "ground_state": {"method": "r²SCAN+rVV10", "program": "our DFT code", "energy_above_hull_meV_per_atom": 250, "magnetic_order": "none"}, "notes_on_the_results": {"notes": ["What a shell has below the lowest energy that is counted, as in the 2s bands of N, O and F, is left out, so its count can be short. That limit may run through a band here, so the marks and centres of S 3p may depend on it.", "The rest of the states lies in shells that aren't named, such as most elements' outer s, or in no orbital, as between the atoms. At the conduction-band bottom it is so large that the named shells are a poor description.", "The remaining notes are on the crystal's structure and ground state.", "Its volume ends 12% smaller than in the measured structure from which it began. The calculation leaves out thermal and zero-point expansion."]}, "run_times": {"this_property": ["Our DFT code, r²SCAN+rVV10 single point with density of states (64 atoms, 45 k-points, 350-point k-mesh for the density of states): 2.8 min on 16 vCPUs (Intel Xeon)."]}}